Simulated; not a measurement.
{"reaction": "Al(NEt2)3 → Al(NEt2)2 + NEt2", "what": "Loss of NEt2 from tris(diethylamido)aluminium as a radical, in the gas", "ligands": {"NEt2": "diethylamido"}, "about": "Each species is calculated as one uncharged molecule in vacuum, in its lowest form found, whatever its form in a real solid, liquid or vapour. Molecules are chosen to fill series, and some have never been made.", "series": ["Loss of NEt2 from M(NEt2)3 as a radical, in the gas", "Loss of X from AlX3 as a radical, in the gas", "Loss of NEt2 from Al(NEt2)Z2 as a radical, in the gas"], "method": {"program": "The DFT code, in Gaussian basis sets, with all electrons and scalar relativity (X2C).", "structures": "Shapes, conformers and spins were searched with the learned potential OrbMol-v2. The lowest few of each spin were then relaxed in PBE0-D3(BJ), which also gave the harmonic vibrations. That used x2c-TZVPPall on C and H, and the energies' basis on other atoms.", "energies": "Single points on those structures, each with a search for lower electronic states, in x2c-TZVPPall (quadruple zeta from K on) with added diffuse functions, and with no counterpoise correction. Open shells are unrestricted, and so is a singlet where that lowers it. Each species has the spin that is lowest in ωB97M-V, which is the main method. ωB97M(2) is a double hybrid.", "CCSD(T)": "On restricted Hartree–Fock orbitals, in x2c-TZVPPall, plus MP2's change on going to x2c-QZVPPall with added diffuse functions. Hf to Hg instead have cc-pwCVTZ-PP and cc-pwCVQZ-PP, with core potentials. The valence is correlated, with any shells just under it, and the rest is frozen. It isn't extrapolated to a complete basis.", "thermal_terms": "An ideal gas at 1 bar, of rigid rotors with PBE0-D3(BJ)'s unscaled harmonic vibrations. The entropy of modes under about 100 cm⁻¹ is damped by Grimme's formula. Only one conformer counts, so entropies and free energies of floppy molecules are rough. All the methods share these terms, and the spin–orbit shift.", "charges_and_bond_orders": "Intrinsic charges and spin populations come from the DFT code's own form of intrinsic atomic orbitals, and bond orders are Wiberg–Mayer indices in similar orbitals.", "spin_orbit_coupling": "Only degenerate radicals' first-order lowering is counted, from their PBE0 orbitals, or for a free atom from the DFT code's built-in PBE atom."}, "check_against_measurements": "This reaction counts as unchecked, as the check had too few cases like it. On 36 measured main-group bond enthalpies (nearly all to H, halogens or alkyls, and none of them to Ga or In), ωB97M-V is off by a mean of 10 kJ/mol (3.1%), and passes the marks that were set beforehand.", "check_of_the_search": "Of 139 random reactions that were searched again, with 2.5 times the effort and other random starts, 0 of 263 species and 2 of 32 saddles came out over 4 kJ/mol lower. The largest fall in a barrier was 41 kJ/mol (13%). The reaction enthalpies moved by a mean of 0.1 kJ/mol (0.04%). That leaves out 1 whose repeat hadn't ended.", "products_less_reactants": {"enthalpy_at_298_K_kJ_per_mol": {"ωB97M-V": 396.6, "PBE0-D3(BJ)": 362.0, "r²SCAN-D4": 349.5, "ωB97M(2)": 387.1, "CCSD(T)": 386.0}, "agreement": "The 5 values agree on its sign. They span 47 kJ/mol, or 12% of ωB97M-V's.", "its_parts_kJ_per_mol": {"ωB97M-V electronic energy": 409.3, "spin–orbit shift": 0.0, "PBE0-D3(BJ) zero-point energy": -14.3, "heating to 298 K": 1.7}, "PBE0-D3(BJ)_entropy_at_298_K_J_per_mol_K": 211, "ωB97M-V_Gibbs_energy_at_1_bar_kJ_per_mol": {"298 K": 334, "500 K": 290, "700 K": 246}, "D3(BJ)_dispersion's_part_of_PBE0's_value_kJ_per_mol": 29.9}, "the_broken_bond_in_PBE0-D3(BJ)": {"ligand": "NEt2", "distances_Å": {"Al–N": 1.788}, "bond_order": 0.86, "relaxed_force_constant_N_per_m": 352, "ligand's_intrinsic_charge_e": -0.38, "ligand's_Bader_charge_e": -0.81, "electronic_energy_to_part_the_unrelaxed_fragments_kJ_per_mol": 387, "their_relaxation_afterwards_kJ_per_mol": {"the rest": -3, "the ligand": -11}}, "ceilings_on_the_rate": {"method": "A rough ceiling, as no path was searched: the equilibrium constant, times the rate at which the two products would rejoin if every collision of hard spheres 5 Å across did so, and at most kT/h. A barrier to rejoining, a change of spin or the need to line up makes the real rate lower, perhaps by powers of ten. It's the forward rate alone, in the high-pressure limit, so a small molecule at a reactor's pressure can be far slower, and a surface far faster. The rates aren't checked against measurements, and an error of 10 kJ/mol changes one 8-fold at 300 °C. The methods share their entropies, whose error can be tenfold too, and isn't in the spread.", "200 °C": {"log10_of_the_rate_per_s": {"ωB97M-V": -22.9, "PBE0-D3(BJ)": -19.1, "r²SCAN-D4": -17.7, "ωB97M(2)": -21.8, "CCSD(T)": -21.7}, "spread_across_methods_in_powers_of_ten": 5.2, "in_ωB97M-V": {"set_by": "the products' parting", "ΔH_kJ_per_mol": 395, "log10_of_the_prefactor_of_exp(−ΔH/RT)_per_s": 20.8}}, "300 °C": {"log10_of_the_rate_per_s": {"ωB97M-V": -15.3, "PBE0-D3(BJ)": -12.1, "r²SCAN-D4": -11.0, "ωB97M(2)": -14.4, "CCSD(T)": -14.3}, "spread_across_methods_in_powers_of_ten": 4.3, "in_ωB97M-V": {"set_by": "the products' parting", "ΔH_kJ_per_mol": 395, "log10_of_the_prefactor_of_exp(−ΔH/RT)_per_s": 20.7}}, "400 °C": {"log10_of_the_rate_per_s": {"ωB97M-V": -9.9, "PBE0-D3(BJ)": -7.2, "r²SCAN-D4": -6.2, "ωB97M(2)": -9.2, "CCSD(T)": -9.1}, "spread_across_methods_in_powers_of_ten": 3.7, "in_ωB97M-V": {"set_by": "the products' parting", "ΔH_kJ_per_mol": 393, "log10_of_the_prefactor_of_exp(−ΔH/RT)_per_s": 20.6}}}, "species": [{"species": "Al(NEt2)3", "name": "tris(diethylamido)aluminium", "formula": "C12H30AlN3", "spin": "singlet", "starts_relaxed": {"by the learned potential": 48, "by DFT, until clearly higher": 2}, "in_PBE0-D3(BJ)": {"bonds_to_the_centre": [{"ligand": "NEt2", "count": 3, "distances_Å": {"Al–N": 1.786}, "bond_order": 0.85, "relaxed_force_constant_N_per_m": 357, "ligand's_intrinsic_charge_e": -0.37}], "angles_degrees": {"N–Al–N": [115, 119, 126]}, "centre's_charge_e": {"intrinsic": 1.12, "Bader": 2.43}, "dipole_moment_D": 0.24, "highest_filled_level_eV": -5.81, "orbital_gap_eV": 5.57, "zero_point_energy_kJ_per_mol": 1097.0, "entropy_at_298_K_J_per_mol_K": 647, "strongest_harmonic_infrared_bands_[cm⁻¹,km/mol]": [[1204, 264], [1244, 205], [2955, 242], [2965, 246], [3116, 192]], "atoms_Å": "Al 0.000 0.000 0.000; C -2.663 -0.309 -1.726; C -2.823 0.516 -0.466; N -1.564 0.846 0.161; C -1.652 1.972 1.069; C -2.452 1.701 2.336; H -2.055 0.224 -2.462; H -3.637 -0.514 -2.175; H -2.181 -1.266 -1.523; H -3.343 1.452 -0.719; H -3.498 -0.017 0.223; H -0.639 2.272 1.354; H -2.094 2.835 0.547; H -2.464 2.583 2.979; H -2.014 0.872 2.897; H -3.488 1.442 2.109; C 0.936 2.763 -1.319; C 1.746 2.310 -0.121; N 1.510 0.928 0.235; C 2.610 0.325 0.959; C 2.815 0.877 2.363; H 1.154 3.805 -1.560; H 1.175 2.153 -2.195; H -0.136 2.679 -1.131; H 1.548 2.994 0.720; H 2.814 2.431 -0.353; H 2.434 -0.753 1.027; H 3.543 0.451 0.388; H 1.916 0.732 2.968; H 3.037 1.946 2.345; H 3.647 0.373 2.860; C 0.936 -2.660 -2.532; C 1.331 -2.175 -1.144; N 0.218 -1.744 -0.320; C -0.646 -2.828 0.086; C -1.510 -2.486 1.283; H 0.417 -1.870 -3.081; H 0.273 -3.525 -2.483; H 1.819 -2.951 -3.105; H 1.881 -2.978 -0.629; H 2.030 -1.340 -1.249; H -1.298 -3.166 -0.734; H -0.020 -3.696 0.339; H -2.127 -3.340 1.567; H -0.890 -2.214 2.142; H -2.177 -1.648 1.073"}}, {"species": "Al(NEt2)2", "name": "bis(diethylamido)aluminium", "formula": "C8H20AlN2", "spin": "doublet", "⟨S²⟩_in_ωB97M-V": 0.751, "starts_relaxed": {"by the learned potential": 52, "by DFT, until clearly higher": 2}, "in_PBE0-D3(BJ)": {"bonds_to_the_centre": [{"ligand": "NEt2", "count": 2, "distances_Å": {"Al–N": 1.793}, "bond_order": 0.93, "relaxed_force_constant_N_per_m": 337, "ligand's_intrinsic_charge_e": -0.37}], "angles_degrees": {"N–Al–N": [119]}, "centre's_charge_e": {"intrinsic": 0.71, "Bader": 1.62}, "centre's_intrinsic_spin_population": 0.87, "dipole_moment_D": 0.57, "highest_filled_level_eV": -5.09, "orbital_gap_eV": 3.32, "zero_point_energy_kJ_per_mol": 730.1, "entropy_at_298_K_J_per_mol_K": 521, "strongest_harmonic_infrared_bands_[cm⁻¹,km/mol]": [[1218, 115], [1401, 100], [2967, 164], [2996, 92], [3122, 212]], "atoms_Å": "Al 0.000 0.000 0.000; C 1.717 -3.411 -0.551; C 1.392 -2.388 0.526; N 1.483 -1.003 0.100; C 2.800 -0.570 -0.324; C 3.841 -0.548 0.786; H 1.561 -4.424 -0.173; H 2.755 -3.343 -0.882; H 1.075 -3.267 -1.423; H 2.034 -2.569 1.399; H 0.368 -2.563 0.875; H 3.170 -1.198 -1.144; H 2.709 0.434 -0.746; H 4.791 -0.160 0.412; H 3.513 0.085 1.614; H 4.029 -1.547 1.185; C 2.147 3.261 -0.424; C 1.292 2.465 0.553; N 0.154 1.792 -0.046; C -0.871 2.709 -0.492; C -2.118 2.015 -0.998; H 2.512 2.624 -1.232; H 1.588 4.083 -0.873; H 3.010 3.692 0.089; H 0.942 3.139 1.349; H 1.921 1.718 1.047; H -1.146 3.384 0.334; H -0.487 3.356 -1.292; H -2.853 2.749 -1.332; H -2.580 1.405 -0.218; H -1.892 1.362 -1.846"}}, {"species": "NEt2", "name": "diethylaminyl radical", "formula": "C4H10N", "smiles": "CC[N]CC", "spin": "doublet", "⟨S²⟩_in_ωB97M-V": 0.754}], "run_times": ["search over shapes, conformers and spins, with the learned potential OrbMol-v2, 3 runs (15 to 46 atoms): 29 to 903 s each on 4 vCPUs (AMD EPYC, Intel Xeon).", "PBE0-D3(BJ) relaxations and vibrations, in the DFT code, 2 runs (31 to 46 atoms): 290 to 680 s each on 16 vCPUs (AMD EPYC).", "single points in four functionals, with PBE0's charges and bond orders, in the DFT code, 2 runs (31 to 46 atoms): 103 to 278 s each on 16 vCPUs (AMD EPYC).", "PBE0-D3(BJ) relaxations and vibrations, in the DFT code (15 atoms): 48 s on 4 vCPUs (AMD EPYC).", "single points in four functionals, with PBE0's charges and bond orders, in the DFT code (15 atoms): 64 s on 4 vCPUs (AMD EPYC).", "CCSD(T) in a triple-zeta basis, and MP2 in a quadruple-zeta one, in the DFT code, 2 runs (31 to 46 atoms): 75 to 176 s each on one H200.", "CCSD(T) in a triple-zeta basis, and MP2 in a quadruple-zeta one, in the DFT code (15 atoms): 129 s on 16 vCPUs (AMD EPYC).", "PBE0-D3(BJ) single points of the two unrelaxed fragments, in the DFT code (31 atoms): 13 s on 16 vCPUs (AMD EPYC)."]}